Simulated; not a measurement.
{"formula": "Y3Ru", "space_group": "Cmcm", "property": "electric field gradients and quadrupole couplings", "method": {"name": "r²SCAN", "program": "dft", "known_error": "In our tests on 74 crystals, 83 quadrupole couplings of various elements lay typically 10% from the measured ones, and within 25% four times in five, though small ones can be far off."}, "notes": ["The gradients are for atoms at rest. Vzz is the tensor's principal value of largest size. A coupling is the size of eQVzz/h, for the isotope's tabulated quadrupole moment Q (Stone, IAEA, INDC(NDS)-0833, 2021). A site's number counts its element's sites in the structure's order."], "caution": "Some of these results are doubtful; see the notes after them.", "structure": {"cell": {"a": 3.927, "b": 11.978, "c": 9.16}, "sites": [["Y", "4c", 0, 0.0791, 0.25], ["Y", "8f", 0, 0.357, 0.0686], ["Ru", "4c", 0, 0.7424, 0.25]], "relaxed_in": "r²SCAN", "starting_structure": "a calculated one from the Alexandria database"}, "values": {"sites": {"Y1": {"Vzz_1e21_V_per_m2": -4.99, "asymmetry": 0.83}, "Y2": {"Vzz_1e21_V_per_m2": 2.89, "asymmetry": 0.41}, "Ru": {"Vzz_1e21_V_per_m2": -5.07, "asymmetry": 0.45, "Vzz_axis": "along c", "isotope": "101Ru", "quadrupole_coupling_size_MHz": 56.4, "highest_NQR_line_MHz": 16.3}}}, "ground_state": {"method": "r²SCAN", "program": "dft", "energy_above_hull_meV_per_atom": 26, "magnetic_order": "none"}, "notes_on_the_results": {"notes": ["By Löwdin's projections, Ru's d orbitals hold 7.63 electrons, and dxy + dx²−y² − (dxz + dyz)/2 − dz² is +0.01, with z along the axis of Vzz. These counts move charge from anions to cations, so they compare only between sites with like neighbours, and to about 0.03 electron. A positive imbalance makes Vzz more positive, but uneven p orbitals, which aren't counted, often outweigh it.", "At Y1 and Y2, a coarser mesh of k-points may change the gradient by up to a quarter, or by 0.04 × 10²¹ V/m² where it is small.", "Where the asymmetry is near 1, Vzz's sign and axis say little.", "The remaining notes are on the crystal's structure and ground state.", "The crystal lies 26 meV per atom above another structure of this formula, one from the Materials Project in space group Pnma."]}, "run_times": {"this_property": ["r²SCAN single point with electric field gradients, 2 runs (8 atoms): 11 s (1,800 k-points) and 13 s (864 k-points) on 16 vCPUs.", "r²SCAN single point (8 atoms, 432 k-points): 37 s on 4 vCPUs (Intel Xeon).", "Together these used 8.9 vCPU-minutes."]}}